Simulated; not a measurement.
{"formula": "C13H15BrNO5Re", "space_group": "P-1", "property": "orbital make-up of the electronic states", "method": {"name": "r²SCAN+rVV10, with Löwdin's projections of the states", "program": "our DFT code", "known_error": "In our tests on 61 crystals, our DFT code and VASP agreed within 0.05 eV on a centre and 1 point on a share nine times in ten, but another choice of orbitals often changes a share by 10 to 60% of itself, and typically moves a centre by 0.1 eV, or by 0.3 for an early metal's d and 0.7 for a metal's p."}, "notes": ["Our DFT code projects the states on free atoms' orbitals, made orthogonal by Löwdin's method, and our own script averages over energy, so counts and shares are approximate.", "A shell's centre is the mean energy of the middle 80% of its filled states, over all its element's atoms, and its marks are the means around their 10% and 90% points. Its count includes its share of the bonds, so a formally empty shell has one too.", "Energies are from the valence-band top, and states are counted down to −12 eV. A shell may have gaps between its marks, so its centre is a mean and needn't be a level. Weight in a distant band can pull a mark far out, and the centre too.", "The shares of the highest filled and the lowest empty state are means over any states that are degenerate with them. Those within 0.3 eV can differ, since a flatter band nearby can outweigh that state.", "The rest of the states lies in shells that aren't named, such as most elements' outer s, or in no orbital, as between the atoms. Most metals' empty p shells aren't projected on, so their neighbours' counts and shares take in part of that weight.", "These states are calculated without spin–orbit coupling, which would split Br 4p and Re 5d.", "The remaining notes are on the crystal's structure and ground state.", "In a crystal of molecules, the gap in r²SCAN+rVV10 was typically 35 to 45% narrower than by G₀W₀ in our tests.", "With spin–orbit coupling a gap in r²SCAN+rVV10 is usually too narrow, so it needn't be nearer the real one than the gap without."], "caution": "Some of these results are doubtful; see the notes after them.", "values": {"filled_shells": {"N 2p": {"electrons_per_atom": 3.6, "centre_eV": -5.38, "lower_mark_eV": -10.8, "upper_mark_eV": -2.5}, "H 1s": {"electrons_per_atom": 0.7, "centre_eV": -5.69, "lower_mark_eV": -9.9, "upper_mark_eV": -2.4}, "Re 5d": {"electrons_per_atom": 5.7, "centre_eV": -2.26, "lower_mark_eV": -7.3, "upper_mark_eV": -0.1}, "C 2p": {"electrons_per_atom": 2.7, "centre_eV": -5.25, "lower_mark_eV": -9.0, "upper_mark_eV": -2.1}, "O 2p": {"electrons_per_atom": 4.5, "centre_eV": -5.35, "lower_mark_eV": -8.7, "upper_mark_eV": -1.4}, "Br 4p": {"electrons_per_atom": 5.6, "centre_eV": -1.21, "lower_mark_eV": -2.3, "upper_mark_eV": -0.1}}, "shares_within_0.3_eV_of_the_valence_band_top_percent": {"Re 5d": 40, "Br 4p": 28, "O 2p": 18, "C 2p": 11, "H 1s": 1, "the rest": 2}, "shares_within_0.3_eV_of_the_conduction_band_bottom_percent": {"C 2p": 67, "N 2p": 21, "O 2p": 3, "H 1s": 2, "Br 4p": 1, "Re 5d": 1, "the rest": 5}, "shares_of_the_highest_filled_state_percent": {"Re 5d": 43, "Br 4p": 28, "O 2p": 15, "C 2p": 11, "N 2p": 1, "the rest": 1}, "shares_of_the_lowest_empty_state_percent": {"C 2p": 66, "N 2p": 21, "O 2p": 3, "H 1s": 3, "Br 4p": 1, "Re 5d": 1, "the rest": 5}}, "structure": {"cell": {"a": 8.89, "b": 9.009, "c": 10.685, "alpha": 75.86, "beta": 67.23, "gamma": 75.43}, "sites": [["N", "2i", 0.1438, 0.0069, 0.1765], ["H", "2i", 0.0497, 0.8604, 0.8856], ["H", "2i", 0.0775, 0.3748, 0.0183], ["H", "2i", 0.2361, 0.7473, 0.717], ["H", "2i", 0.3382, 0.4884, 0.7802], ["H", "2i", 0.2691, 0.3483, 0.3677], ["H", "2i", 0.3047, 0.731, 0.5425], ["H", "2i", 0.3109, 0.6463, 0.3384], ["H", "2i", 0.3614, 0.3639, 0.0222], ["H", "2i", 0.3845, 0.4587, 0.6087], ["H", "2i", 0.4475, 0.357, 0.2147], ["H", "2i", 0.4277, 0.8763, 0.3121], ["H", "2i", 0.459, 0.8846, 0.65], ["H", "2i", 0.5019, 0.1145, 0.1228], ["H", "2i", 0.4709, 0.7894, 0.167], ["H", "2i", 0.4377, 0.1945, 0.5037], ["Re", "2i", 0.0292, 0.801, 0.2719], ["C", "2i", 0.0374, 0.3976, 0.6505], ["C", "2i", 0.1, 0.1161, 0.5647], ["C", "2i", 0.0701, 0.14, 0.1182], ["C", "2i", 0.1579, 0.1329, 0.7826], ["C", "2i", 0.1431, 0.2706, 0.0631], ["C", "2i", 0.3006, 0.2632, 0.0642], ["C", "2i", 0.2957, -0.0001, 0.1786], ["C", "2i", 0.3425, 0.705, 0.6322], ["C", "2i", 0.4, 0.5296, 0.6706], ["C", "2i", 0.3784, 0.1253, 0.1214], ["C", "2i", 0.3726, 0.8515, 0.2458], ["C", "2i", 0.4014, 0.3509, 0.3265], ["C", "2i", 0.4935, 0.7783, 0.6064], ["O", "2i", 0.0736, 0.5195, 0.6069], ["O", "2i", 0.1799, 0.0631, 0.4657], ["O", "2i", 0.2762, 0.087, 0.8124], ["O", "2i", 0.2504, 0.7566, 0.3264], ["O", "2i", 0.4246, 0.4888, 0.3568], ["Br", "2i", 0.2391, 0.6873, 0.0478]], "relaxed_in": "r²SCAN+rVV10", "starting_structure": "a measured one from the Crystallography Open Database"}, "ground_state": {"method": "r²SCAN+rVV10", "program": "our DFT code", "energy_above_hull_meV_per_atom": 204, "magnetic_order": "none"}, "notes_on_the_results": {"notes": ["What a shell has below the lowest energy that is counted, as in the 2s bands of N, O and F, is left out, so its count can be short. That limit may run through a band here, so the marks and centres of N 2p may depend on it.", "The remaining notes are on the crystal's structure and ground state.", "Its volume ends 7% smaller than in the measured structure from which it began. The calculation leaves out thermal and zero-point expansion."]}, "run_times": {"this_property": ["Our DFT code, r²SCAN+rVV10 single point with density of states (72 atoms, 3×3×3 k-mesh, 294-point k-mesh for the density of states): 2.4 min on 16 vCPUs (AMD EPYC)."]}}